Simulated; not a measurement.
{"formula": "RbHgAuS2", "space_group": "P2/c", "property": "electric field gradients and quadrupole couplings", "method": {"name": "r²SCAN+rVV10", "program": "dft", "known_error": "These runs use's own PAW data, which differ from the ground state's."}, "notes": ["The gradients are for atoms at rest. Vzz is the tensor's principal value of largest size. A coupling is the size of eQVzz/h, for the isotope's tabulated quadrupole moment Q (Stone, IAEA, INDC(NDS)-0833, 2021).", "Spin–orbit coupling is left out, which can move the gradients at and beside Hg and Au. In our tests it moved some heavy elements' by next to nothing, and Bi's in Bi₂Se₃ by over half.", "We haven't compared a gradient at Hg with measurement, so the known error doesn't cover it.", "The remaining notes are on the crystal's structure and ground state.", "The gap in r²SCAN+rVV10 is typically 20 to 30% too narrow, by our tests."], "values": {"sites": {"Rb": {"Vzz_1e21_V_per_m2": 2.33, "asymmetry": 0.01, "isotope": "87Rb", "quadrupole_coupling_size_MHz": 7.52, "highest_NQR_line_MHz": 3.76}, "Hg": {"Vzz_1e21_V_per_m2": 17.8, "asymmetry": 0.42, "isotope": "201Hg", "quadrupole_coupling_size_MHz": 166, "highest_NQR_line_MHz": 85.5}, "Au": {"Vzz_1e21_V_per_m2": -55.9, "asymmetry": 0.19, "Vzz_axis": "towards a neighbouring S", "isotope": "197Au", "quadrupole_coupling_size_MHz": 739, "highest_NQR_line_MHz": 372}, "S": {"Vzz_1e21_V_per_m2": -2.94, "asymmetry": 0.71, "isotope": "33S", "quadrupole_coupling_size_MHz": 4.94, "highest_NQR_line_MHz": 2.67}}}, "structure": {"cell": {"a": 6.958, "b": 5.684, "c": 7.209, "beta": 107.03}, "sites": [["Rb", "2e", 0, 0.2887, 0.25], ["Hg", "2f", 0.5, 0.985, 0.25], ["Au", "2b", 0.5, 0.5, 0], ["S", "4g", 0.2682, 0.1987, 0.9398]], "relaxed_in": "r²SCAN+rVV10", "starting_structure": "a calculated one from the Alexandria database"}, "ground_state": {"method": "r²SCAN+rVV10", "program": "dft", "energy_above_hull_meV_per_atom": 20, "magnetic_order": "none"}, "notes_on_the_results": {"notes": ["By Löwdin's projections in the DFT code, Au's d orbitals hold 9.69 electrons, and dxy + dx²−y² − (dxz + dyz)/2 − dz² is +0.26, with z along the axis of Vzz. These counts move charge from anions to cations, so they compare only between sites with like neighbours, and to about 0.03 electron. A positive imbalance makes Vzz more positive, but uneven p orbitals, which aren't counted, often outweigh it.", "The gradient at Au is less sure than the known error says. Those of linear gold(I) were 11 to 38% too small, and those of square-planar gold(III) up to 1.9 mm/s off, most of all where the measured one is near zero."]}, "run_times": {"this_property": ["r²SCAN+rVV10 single point with electric field gradients (10 atoms, 150 k-points): 54 s on 4 vCPUs (Intel Xeon).", "r²SCAN+rVV10 single point (10 atoms, 150 k-points): 11 s on 16 vCPUs (Intel Xeon).", "Together these used 6.5 vCPU-minutes."]}}